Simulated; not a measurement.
{"formula": "MgPd2Au5", "space_group": "Pbam", "property": "electric field gradients and quadrupole couplings", "method": {"name": "r²SCAN", "program": "our DFT code", "known_error": "These runs use's own PAW data, which differ from the ground state's."}, "notes": ["The gradients are for atoms at rest. Vzz is the tensor's principal value of largest size. A coupling is the size of eQVzz/h, for the isotope's tabulated quadrupole moment Q (Stone, IAEA, INDC(NDS)-0833, 2021). A site's number counts its element's sites in the structure's order.", "Spin–orbit coupling is left out, which can move the gradients at and beside Au. In our tests it moved some heavy elements' by next to nothing, and Bi's in Bi₂Se₃ by over half."], "caution": "Some of these results are doubtful; see the notes after them.", "values": {"sites": {"Mg": {"Vzz_1e21_V_per_m2": 0.53, "asymmetry": 0.28, "isotope": "25Mg", "quadrupole_coupling_size_MHz": 2.57, "highest_NQR_line_MHz": 0.759}, "Pd": {"Vzz_1e21_V_per_m2": -2.66, "asymmetry": 0.17, "isotope": "105Pd", "quadrupole_coupling_size_MHz": 42.5, "highest_NQR_line_MHz": 12.7}, "Au1": {"Vzz_1e21_V_per_m2": 11.7, "asymmetry": 0.72, "Vzz_axis": "at 71° to its shortest bond (to Pd)", "isotope": "197Au", "quadrupole_coupling_size_MHz": 155, "highest_NQR_line_MHz": 84.1}, "Au2": {"Vzz_1e21_V_per_m2": 7.44, "asymmetry": 0.05, "Vzz_axis": "at 18° to its shortest bond (to Mg)", "isotope": "197Au", "quadrupole_coupling_size_MHz": 98.4, "highest_NQR_line_MHz": 49.2}, "Au3": {"Vzz_1e21_V_per_m2": -8.3, "asymmetry": 0.92, "Vzz_axis": "at 43° to its shortest bond (to Pd)", "isotope": "197Au", "quadrupole_coupling_size_MHz": 110, "highest_NQR_line_MHz": 62.1}}}, "structure": {"cell": {"a": 5.74, "b": 11.488, "c": 4.046}, "sites": [["Mg", "2a", 0, 0, 0], ["Pd", "4h", 0.2507, 0.123, 0.5], ["Au", "2c", 0, 0.5, 0], ["Au", "4g", 0.0029, 0.2451, 0], ["Au", "4h", 0.2473, 0.877, 0.5]], "relaxed_in": "r²SCAN", "starting_structure": "a calculated one from the Open Quantum Materials Database"}, "ground_state": {"method": "r²SCAN", "program": "our DFT code", "energy_above_hull_meV_per_atom": 0, "magnetic_order": "none"}, "notes_on_the_results": {"notes": ["By Löwdin's projections in our DFT code, Au1's d orbitals hold 9.78 electrons, and dxy + dx²−y² − (dxz + dyz)/2 − dz² is 0.00, with z along the axis of Vzz; Au2's d orbitals hold 9.78 electrons, and dxy + dx²−y² − (dxz + dyz)/2 − dz² is 0.00, with z along the axis of Vzz; Au3's d orbitals hold 9.78 electrons, and dxy + dx²−y² − (dxz + dyz)/2 − dz² is +0.01, with z along the axis of Vzz. These counts move charge from anions to cations, so they compare only between sites with like neighbours, and to about 0.03 electron. A positive imbalance makes Vzz more positive, but uneven p orbitals, which aren't counted, often outweigh it.", "The gradient at Pd is what is left of large parts that cancel. In our repeats of gradients over 0.3 × 10²¹ V/m² that passed our other checks, our DFT code's and VASP's sizes differed by over a quarter at 3 of 36 sites of Pd.", "The gradient at Au1, Au2 and Au3 is less sure than the known error says. Those of linear gold(I) were 11 to 38% too small, and those of square-planar gold(III) up to 1.9 mm/s off, most of all where the measured one is near zero.", "At Mg and Pd, a coarser mesh of k-points may change the gradient by up to a quarter, or by 0.04 × 10²¹ V/m² where it is small.", "Where the asymmetry is near 1, Vzz's sign and axis say little."]}, "run_times": {"this_property": ["Our DFT code, r²SCAN single point with electric field gradients (16 atoms, 704 k-points): 3.9 min on 4 vCPUs (Intel Xeon).", "Our DFT code, r²SCAN single point with electric field gradients on a coarser k-mesh as a check (16 atoms, 324 k-points): 1.9 min on 4 vCPUs (Intel Xeon).", "Our DFT code, r²SCAN single point (16 atoms, 324 k-points): 35 s on 16 vCPUs (Intel Xeon).", "Together these used 32 vCPU-minutes."]}}